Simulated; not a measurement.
{"formula": "Y2MgRu2", "space_group": "C2/c", "property": "Bader charges", "method": {"name": "r²SCAN, with Bader's analysis of the density", "program": "our DFT code", "known_error": "In our tests on over 100 crystals, our DFT code's and VASP's mean charges of an element differed by 0.01 e in the median, and by about 0.3 e at most, in perchlorates, where our DFT code's match a calculation with all the electrons."}, "notes": ["A Bader charge is not an oxidation state: in a salt it's usually smaller, and in an alloy it also counts how the atoms share the space.", "Our own script averages the atoms' charges, and gives any maximum of the density on a bond between two like atoms of a non-metal or metalloid to those atoms.", "Electrons between the atoms, as in an electride, count as an atom's unless the density has a maximum there."], "caution": "The crystal's structure or ground state is in some doubt; see the notes after the results.", "structure": {"cell": {"a": 9.987, "b": 5.483, "c": 8.108, "beta": 106.42}, "sites": [["Y", "8f", 0.1479, 0.1518, 0.1473], ["Mg", "4e", 0, 0.6379, 0.25], ["Ru", "8f", 0.1432, 0.3455, 0.5106]], "relaxed_in": "r²SCAN", "starting_structure": "a calculated one from the Alexandria database"}, "values": {"mean_charges_e": {"Y": 1.52, "Mg": 1.37, "Ru": -2.2}, "mean_basin_volumes_Å3": {"Y": 16.9, "Mg": 7.8, "Ru": 32.4}}, "ground_state": {"method": "r²SCAN", "program": "our DFT code", "energy_above_hull_meV_per_atom": 54, "magnetic_order": "ferromagnetic", "kind_of_order_is_decided_in_this_method": false}, "notes_on_the_results": {"notes": ["The remaining notes are on the crystal's structure and ground state.", "Another structure of this formula, one from Alexandria in space group Immm, lies 32 meV per atom below the crystal.", "The magnetic order is undecided, since the lowest states are too close to rank with confidence. DFT often gives a metal weak moments that the real one lacks, so this one's may not be real.", "The ground state leaves out spin–orbit coupling, which is strong on Ru, and can change or remove the moments, and with them the order and any gap."]}, "run_times": {"this_property": ["Our DFT code, r²SCAN single point with Bader charges (10 atoms, 405 k-points, spin-polarised): 43 s on 16 vCPUs (AMD EPYC)."]}}